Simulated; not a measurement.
{"formula": "Tl2HgNpI6", "space_group": "R3", "property": "refractive index and optical absorption", "method": {"name": "r²SCAN+rVV10 by independent particles, moved to HSE06's gap, without excitons, local fields, phonons or spin–orbit coupling", "program": "dft", "known_error": "We have no test on magnets, and in our tests on 54 other crystals with direct gaps over 1.2 eV, it missed the refractive index measured below the gap by 3% on average."}, "notes": ["Spin–orbit coupling, which is left out, splits a partly filled f shell, and may change the gap and this spectrum markedly.", "The onsets share the error of HSE06's gap. We have no test on such magnets, and in our tests on four magnetic dioxides of actinides HSE06 missed the measured gap by 0.3 eV on average.", "The remaining notes are on the crystal's structure and ground state.", "A partly filled 5f shell has several states in r²SCAN, and a calculation can end in one that is up to 0.1 eV per atom above the lowest, with another gap and another ranking of the magnetic orders.", "The ground state's moments on neptunium are the spins alone, without the orbital moments that spin–orbit coupling brings. The real moments on neptunium, and their order, may be quite different, or they may vanish.", "r²SCAN puts the filled 5f levels of neptunium too high and the empty ones too low, so the real gap may be much wider than r²SCAN's, as it was by 1.5 to 2 eV in our tests of three dioxides.", "r²SCAN+rVV10 can choose the wrong magnetic order, or give one to a crystal that really has none."], "caution": "Some of these results are doubtful; see the notes after them.", "structure": {"cell": {"a": 8.145, "c": 24.327}, "sites": [["Tl", "3a", 0, 0, 0], ["Tl", "3a", 0, 0, 0.4746], ["Hg", "3a", 0, 0, 0.143], ["Np", "3a", 0, 0, 0.6448], ["I", "9b", 0.0356, 0.7164, 0.5736], ["I", "9b", 0.0665, 0.3468, 0.3833]], "relaxed_in": "r²SCAN+rVV10", "starting_structure": "a calculated one from the Alexandria database"}, "values": {"refractive_index_at_long_wavelengths": 2.22, "electronic_permittivity": 4.91, "refractive_index_at_589_nm": 2.31, "refractive_index_at_589_nm_by_polarisation": {"across c": 2.29, "along c": 2.36}, "birefringence_at_long_wavelengths": 0.076, "birefringence_at_589_nm": 0.078, "abbe_number": null, "onset_of_direct_absorption_at_1_per_μm_eV": 1.68, "onset_above_band_gap_eV": 0.16, "onset_of_direct_absorption_at_10_per_μm_eV": 2.6, "direct_absorption_at_589_nm_per_μm": 2.4, "efficiency_of_an_ideal_solar_cell_0.5_μm_thick_by_direct_absorption_percent": 25.3}, "ground_state": {"method": "r²SCAN+rVV10", "program": "dft", "energy_above_hull_meV_per_atom": 123, "magnetic_order": "ferromagnetic", "kind_of_order_is_decided_in_this_method": false}, "notes_on_the_results": {"notes": ["Every transition is moved up by 0.66 eV, which makes the least direct gap 1.63 eV, as in HSE06. The band gap in HSE06 is 1.51 eV, and without phonons nothing is absorbed between the two.", "The transition across r²SCAN+rVV10's least direct gap, at Γ, is weak: its Kane energy 2|p|²/m is 0.10 eV, as a mean over polarisations (0.01 across c and 0.26 along c). That is summed over the 3 transitions within about 0.03 eV of the lowest. The first transition at that point whose mean Kane energy is 1 eV or more lies 2.45 eV higher.", "The polarisations' onsets lie close together: their spread, from where one reaches 1 per μm to where all do, is 0.05 eV.", "Up to 9 eV, the mean ε₂, smoothed by 0.1 eV, has peaks of 1.3 at 1.9 eV, 1.4 at 2.4 eV and 7.6 at 5.6 eV.", "Light of 589 nm lies above the direct gap, so the index there is the real part of a complex one, which we haven't tested and which can change fast with the wavelength. The mean index rises by 0.0324 from 656 to 486 nm, for an Abbe number of 40.7, which doesn't count, since the crystal absorbs at or near those wavelengths.", "Sunlight (AM1.5G) offers 28.5 mA/cm² above the band gap of 1.51 eV, of which a film 500 nm thick on a mirror, with no reflection at its front, absorbs 22.7 by direct transitions. With only the radiative loss of a perfect absorber with that gap, a film's efficiency would be 25.3%.", "In a magnet one shift for all transitions is crude, and those within an ion's own shell, which colour many such crystals, are missing. With Tl and Np, spin–orbit coupling could lower the edge by anything from almost nothing to about 1.2 eV, and no value from this spectrum is corrected for that. If p, d or f levels of Tl, Hg, Np and I form a band edge, spin–orbit coupling mixes them, which can brighten a weak or forbidden transition, though not one that parity forbids. r²SCAN+rVV10 misplaces the f levels of Np, so the transitions from or to them are unreliable.", "The remaining notes are on the crystal's structure and ground state.", "The crystal's relaxation moved far from the starting structure.", "The magnetic order is undecided, since the lowest states are too close to rank with confidence. The spins lie 8.1 Å or more apart and hardly couple, so they would be paramagnetic at all but the lowest temperatures.", "The gap depends on the order: in r²SCAN+rVV10 and on the same k-points, another state, with opposed spins and no net moment, has a gap that is 0.08 eV wider."]}, "run_times": {"this_property": ["HSE06 single point with band energies, 2 runs (10 atoms, 16 k-points, bands at 2 k-points, spin-polarised): 5.6 to 11 min each on 16 vCPUs (Intel Xeon).", "PBEsol+U single point, 2 runs (10 atoms, 9 k-points, spin-polarised): 31 s to 2.7 min each on 4 vCPUs (Intel Xeon).", "PBEsol+U search for the lowest filling of the orbitals (10 atoms, 9 k-points, spin-polarised, light settings): 9.7 min on 4 vCPUs (Intel Xeon).", "r²SCAN+rVV10 single point with independent-particle optics, 2 runs (10 atoms, 128 k-points, spin-polarised): 4.8 min (1 k-point for the optics, 32 empty bands) and 8.2 min (89 empty bands, k·p interpolation between the k-points) on 16 vCPUs (AMD EPYC).", "Together these used 8.8 vCPU-hours."]}}